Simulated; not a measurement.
{"material": "amorphous SiO₂/largely crystalline HfO₂ with an oxide layer of 75% Yb and 25% Ti", "family": "dipole layers between amorphous silica and largely crystalline hafnia", "design": {"dopant": "Ti", "codopant": "Yb", "share": 75}, "added_cations_1e14_per_cm2": {"Ti": 1.81, "Yb": 5.44}, "method": "Learned potentials made this structure. NEP89 quenched the two films, and PET-MAD relaxed them, and then, with every mass set to 25 u, melted the middle of the stack at 5000 K, held it at 3200 K for 4.5 ps, cooled it to 1400 K in 9 ps and then to 100 K, and relaxed it. r²SCAN in VASP at 420 eV (PAW, Γ point, dipole correction) then relaxed it for up to 12 steps, towards 0.12 eV/Å. Atoms tagged 0 stayed where the potentials put them, and those tagged 2 moved as one body. A threshold shift is the vacuum step of a blank, which is the same stack with a layer of HfO₂, less this stack's. The learned potential is poor for open 4f shells, so it melted Lu in place of Yb, and only the DFT relaxation tells the two apart. There Yb is trivalent, with its 4f electrons held in the core, so their levels are left out of the gap. Our DFT code has no PAW file of Eu, Gd or Yb with 4f in the core, so VASP calculated these cells. The undoped ones are our DFT code's.", "check_against_measurements": "This method missed its check: for six elements, differences between mean shifts were 0.32 V off, where 0.25 was allowed and predicting no change gives 0.44. That supports a large change's direction, and not its size. The other quantities are unchecked. Measured with Ti alone, in other stacks: about +0.25 V for 1 nm of its oxide (Maeng et al., Applied Physics Letters 96, 082905, 2010). No measured shift was compared for Yb.", "limits": "There is no silicon channel, gate metal or fixed charge, and the layer was put at the interface by hand. The potentials have no explicit long-range electrostatics. PET-MAD's energies favour large dipoles more than r²SCAN's do, so it probably exaggerates differences between layers. The slab's free faces can set its gap. The melt's height is fixed by an assumed volume for each oxide, which the added thickness mostly repeats.", "note": "This is one small glass. Its step scatters from glass to glass by 0.6 to 1.2 V, depending on the layer, so only the mean of many is a prediction. A state's shares are of its weight inside VASP's PAW spheres, and another division would give other shares.", "zero_of_the_shifts": "The blank only adds HfO₂ to HfO₂, which should shift nothing, yet its vacuum step lies 0.26 ± 0.05 V from that of the stack with no layer, for an unknown cause. So the zero of these shifts is unsure by about that much, and those from the blank were mostly more negative than the measured ones. This layer's mean shift is negative from the blank and positive from the stack with no layer, so the calculation doesn't show which way it moves a threshold.", "threshold_shift_of_all_cells_V": {"mean": -0.137, "standard_error": 0.068, "cells": 126, "mean_from_the_stack_with_no_layer": 0.123}, "r2SCAN": {"vacuum_step_hafnia_less_silica_eV": -1.41, "slab_gap_eV": 3.773, "highest_filled_state_shares": {"O": 0.91, "Si": 0.0, "Hf": 0.05, "Yb": 0.04, "Ti": 0.0}, "lowest_empty_state_shares": {"O": 0.08, "Si": 0.0, "Hf": 0.06, "Yb": 0.01, "Ti": 0.85}, "threshold_shift_V": -0.15, "largest_force_left_eV_per_angstrom": 0.12, "dopants": {"Ti": {"effective_coordination_number": 4.01, "oxygen_bond_angstrom": 1.836, "share_of_its_oxygens_on_Si": 0.25, "share_of_its_oxygens_on_Hf": 0.62}, "Yb": {"effective_coordination_number": 4.87, "oxygen_bond_angstrom": 2.176, "share_of_its_oxygens_on_Si": 0.42, "share_of_its_oxygens_on_Hf": 0.58}}, "Si_O_Si_bridges": 43, "oxygens_on_one_Si": 10, "O_O_bonds": 0}, "structure_from_the_learned_potentials": {"cell_angstrom": [10.5, 10.5, 29.0], "elements": "O O Si O O O O Si Si O O Si O O O Si O O Si Si Si O O Si O O O Si O O Si Si O O O O O Si Si O O O Si Si O O Si O O Si O O O O O O O O O Si O Si Si O O O O Si Si O O Si O Hf O Hf O Hf Hf O O Hf Hf O O O O Hf O O O O O O O Hf O Hf O Hf O Hf O O Hf O O Hf O O O Hf O Hf O O O O O Hf O O O Hf O O O O Hf Hf O Hf Hf Hf O O O Hf O O O O O Hf Yb O O O Ti O O O O Yb Yb O O O O Ti O Yb O Yb Yb", "tags": "011101000101001110010010000011001100010010101110111010100001101011110111112211121121222211222112111112122111222222221111121112121221121222211222111111111111111111111", "positions_angstrom": [[2.293, 9.936, 7.299], [8.364, 2.83, 13.264], [6.614, 8.823, 13.858], [0.484, 7.143, 15.595], [10.026, 10.475, 7.505], [9.598, 8.16, 11.755], [7.614, 9.796, 6.196], [3.198, 8.731, 6.705], [0.568, 2.601, 8.772], [5.547, 0.451, 10.716], [9.346, 1.275, 5.408], [5.269, 9.658, 9.733], [1.461, 1.271, 8.78], [9.196, 4.045, 5.539], [1.684, 6.295, 13.207], [6.553, 6.762, 9.797], [6.194, 2.724, 11.516], [6.15, 9.936, 8.351], [1.002, 10.329, 8.199], [5.616, 6.182, 12.596], [3.392, 6.002, 7.581], [3.493, 7.612, 7.858], [4.17, 6.924, 12.48], [0.441, 7.893, 5.905], [5.853, 1.203, 6.39], [0.282, 7.858, 7.546], [1.754, 5.787, 7.648], [6.083, 5.442, 6.847], [8.151, 6.976, 9.91], [3.627, 9.619, 9.86], [0.398, 6.431, 8.357], [9.341, 2.633, 6.328], [6.075, 5.831, 11.044], [2.809, 5.359, 10.896], [2.081, 8.043, 5.633], [0.166, 2.857, 7.23], [4.703, 9.292, 6.223], [3.035, 4.139, 9.826], [6.062, 10.117, 6.735], [10.09, 9.16, 5.324], [5.742, 1.783, 14.477], [6.029, 2.026, 8.85], [1.108, 2.886, 13.883], [9.2, 10.286, 6.099], [1.021, 9.314, 9.471], [1.527, 3.76, 9.359], [2.176, 9.482, 10.596], [9.614, 5.577, 7.761], [7.961, 9.616, 13.301], [2.685, 6.565, 11.976], [10.125, 2.124, 10.05], [6.267, 6.156, 8.29], [6.605, 8.938, 15.498], [4.55, 5.86, 6.38], [1.615, 0.313, 11.386], [10.116, 6.56, 5.393], [7.469, 5.895, 6.074], [5.995, 3.833, 6.851], [8.076, 2.392, 7.308], [5.381, 2.102, 10.327], [5.813, 8.19, 10.122], [9.087, 5.544, 6.184], [0.267, 1.315, 11.36], [3.85, 4.76, 8.551], [2.188, 8.163, 11.59], [9.182, 5.515, 11.896], [5.482, 9.874, 13.447], [9.399, 6.78, 10.926], [6.465, 2.39, 7.333], [5.547, 4.923, 13.551], [0.222, 6.545, 9.949], [9.489, 9.459, 12.721], [6.904, 7.191, 19.449], [8.3, 0.132, 19.482], [4.813, 0.41, 21.667], [8.305, 1.672, 23.246], [0.96, 9.819, 17.695], [1.609, 6.109, 19.59], [2.991, 3.444, 17.887], [6.551, 2.823, 23.675], [3.57, 1.963, 16.422], [6.648, 8.33, 17.486], [10.052, 4.258, 22.144], [9.734, 1.513, 19.027], [4.813, 5.66, 21.661], [10.058, 0.381, 23.62], [1.302, 0.415, 21.662], [4.807, 6.919, 23.243], [8.357, 4.258, 17.978], [10.205, 6.938, 19.244], [10.061, 8.073, 23.673], [8.309, 8.388, 21.86], [4.81, 8.387, 21.854], [6.499, 9.746, 20.051], [8.32, 6.75, 17.379], [4.806, 1.672, 23.246], [4.486, 2.383, 18.906], [5.017, 6.485, 19.775], [10.063, 9.68, 20.079], [6.219, 3.402, 18.506], [1.556, 1.998, 18.318], [1.303, 1.672, 23.245], [3.111, 6.954, 15.189], [1.302, 3.139, 21.853], [1.305, 6.923, 23.24], [3.147, 7.093, 20.207], [0.186, 4.249, 14.238], [10.206, 3.321, 18.36], [6.562, 0.382, 23.618], [4.805, 3.134, 21.851], [3.055, 5.63, 23.605], [10.058, 9.51, 22.146], [8.301, 5.665, 21.662], [3.054, 4.253, 22.141], [8.303, 3.138, 21.855], [1.297, 5.663, 21.66], [6.022, 6.56, 16.35], [2.501, 4.305, 19.729], [4.756, 7.819, 18.216], [1.568, 5.498, 15.305], [3.367, 4.647, 16.247], [3.056, 8.07, 23.671], [3.077, 10.23, 19.82], [4.961, 0.415, 19.353], [10.081, 4.436, 19.963], [6.556, 5.63, 23.619], [2.944, 9.892, 15.157], [6.556, 8.072, 23.676], [3.983, 6.518, 16.86], [6.561, 9.505, 22.149], [8.313, 0.414, 21.664], [1.146, 0.296, 19.426], [8.459, 5.898, 19.419], [6.554, 4.257, 22.145], [6.651, 4.635, 20.024], [10.053, 2.824, 23.673], [3.056, 0.381, 23.613], [8.307, 6.92, 23.247], [3.054, 2.822, 23.671], [6.248, 3.859, 16.544], [6.932, 1.639, 19.091], [1.308, 8.39, 21.849], [10.052, 5.631, 23.615], [3.059, 9.506, 22.146], [1.828, 8.384, 14.152], [6.606, 7.347, 13.216], [4.652, 5.053, 18.404], [9.53, 0.364, 11.849], [8.993, 4.414, 13.387], [8.37, 9.385, 17.898], [0.062, 9.432, 13.875], [0.686, 2.5, 12.366], [5.469, 10.191, 17.566], [4.912, 0.136, 15.472], [1.821, 0.748, 16.256], [3.885, 2.819, 10.267], [0.954, 4.2, 17.074], [0.685, 1.771, 14.933], [2.112, 6.554, 17.695], [7.416, 5.353, 16.356], [8.229, 5.29, 14.816], [6.891, 1.283, 12.829], [2.575, 3.532, 14.022], [10.206, 8.061, 17.391], [4.622, 3.514, 14.78]]}, "structure_after_r2SCAN": {"cell_angstrom": [10.5, 10.5, 29.0], "elements": "O O Si O O O O Si Si O O Si O O O Si O O Si Si Si O O Si O O O Si O O Si Si O O O O O Si Si O O O Si Si O O Si O O Si O O O O O O O O O Si O Si Si O O O O Si Si O O Si O Hf O Hf O Hf Hf O O Hf Hf O O O O Hf O O O O O O O Hf O Hf O Hf O Hf O O Hf O O Hf O O O Hf O Hf O O O O O Hf O O O Hf O O O O Hf Hf O Hf Hf Hf O O O Hf O O O O O Hf Yb O O O Ti O O O O Yb Yb O O O O Ti O Yb O Yb Yb", "tags": "011101000101001110010010000011001100010010101110111010100001101011110111112211121121222211222112111112122111222222221111121112121221121222211222111111111111111111111", "positions_angstrom": [[2.293, 9.936, 7.299], [8.502, 2.855, 13.203], [6.728, 8.824, 13.806], [0.673, 7.153, 15.53], [10.026, 10.475, 7.505], [9.688, 8.217, 11.719], [7.614, 9.796, 6.196], [3.198, 8.731, 6.705], [0.568, 2.601, 8.772], [5.565, 0.446, 10.709], [9.346, 1.275, 5.408], [5.284, 9.656, 9.732], [1.461, 1.271, 8.78], [9.196, 4.045, 5.539], [1.801, 6.303, 13.183], [6.596, 6.779, 9.775], [6.25, 2.709, 11.505], [6.15, 9.936, 8.351], [1.002, 10.329, 8.199], [5.7, 6.196, 12.547], [3.392, 6.002, 7.581], [3.493, 7.612, 7.858], [4.261, 6.946, 12.39], [0.441, 7.893, 5.905], [5.853, 1.203, 6.39], [0.282, 7.858, 7.546], [1.754, 5.787, 7.648], [6.083, 5.442, 6.847], [8.188, 7.059, 9.88], [3.644, 9.627, 9.824], [0.398, 6.431, 8.357], [9.341, 2.633, 6.328], [6.163, 5.818, 11.01], [2.843, 5.367, 10.868], [2.081, 8.043, 5.633], [0.166, 2.857, 7.23], [4.703, 9.292, 6.223], [3.052, 4.127, 9.824], [6.062, 10.117, 6.735], [10.09, 9.16, 5.324], [5.922, 1.802, 14.44], [6.029, 2.026, 8.85], [1.194, 2.961, 13.83], [9.2, 10.286, 6.099], [1.032, 9.318, 9.471], [1.546, 3.747, 9.354], [2.206, 9.489, 10.575], [9.614, 5.577, 7.761], [8.089, 9.612, 13.309], [2.765, 6.579, 11.932], [10.134, 2.135, 10.056], [6.267, 6.156, 8.29], [6.715, 8.934, 15.444], [4.55, 5.86, 6.38], [1.667, 0.326, 11.368], [10.116, 6.56, 5.393], [7.469, 5.895, 6.074], [5.995, 3.833, 6.851], [8.076, 2.392, 7.308], [5.402, 2.092, 10.333], [5.825, 8.185, 10.108], [9.087, 5.544, 6.184], [0.339, 1.352, 11.353], [3.85, 4.76, 8.551], [2.248, 8.168, 11.56], [9.228, 5.569, 11.838], [5.607, 9.883, 13.388], [9.439, 6.847, 10.893], [6.465, 2.39, 7.333], [5.615, 4.953, 13.519], [0.262, 6.572, 9.94], [9.609, 9.488, 12.722], [7.114, 7.196, 19.333], [8.519, 0.162, 19.361], [5.047, 0.439, 21.532], [8.539, 1.701, 23.111], [1.161, 9.84, 17.598], [1.815, 6.118, 19.483], [3.198, 3.443, 17.798], [6.785, 2.852, 23.54], [3.726, 1.981, 16.304], [6.831, 8.367, 17.426], [10.285, 4.286, 22.009], [9.944, 1.531, 18.905], [5.046, 5.689, 21.527], [10.292, 0.41, 23.485], [1.535, 0.444, 21.528], [5.041, 6.948, 23.108], [8.562, 4.267, 17.866], [10.409, 6.945, 19.164], [10.294, 8.102, 23.538], [8.542, 8.417, 21.725], [5.043, 8.416, 21.72], [6.727, 9.765, 19.928], [8.541, 6.762, 17.29], [5.039, 1.701, 23.111], [4.702, 2.404, 18.776], [5.216, 6.528, 19.664], [10.28, 9.718, 19.963], [6.43, 3.42, 18.409], [1.759, 2.017, 18.219], [1.536, 1.701, 23.11], [3.294, 6.96, 15.117], [1.536, 3.168, 21.719], [1.538, 6.952, 23.105], [3.347, 7.103, 20.105], [0.273, 4.308, 14.202], [10.394, 3.333, 18.236], [6.795, 0.41, 23.483], [5.038, 3.163, 21.716], [3.288, 5.659, 23.47], [10.291, 9.538, 22.012], [8.534, 5.694, 21.528], [3.287, 4.282, 22.006], [8.536, 3.167, 21.721], [1.53, 5.692, 21.525], [6.203, 6.597, 16.318], [2.736, 4.328, 19.624], [4.939, 7.856, 18.132], [1.764, 5.496, 15.248], [3.568, 4.672, 16.194], [3.289, 8.099, 23.536], [3.301, 10.273, 19.71], [5.186, 0.453, 19.255], [10.316, 4.447, 19.836], [6.789, 5.659, 23.484], [3.076, 9.911, 15.099], [6.789, 8.1, 23.542], [4.166, 6.538, 16.784], [6.794, 9.534, 22.014], [8.547, 0.443, 21.53], [1.359, 0.314, 19.308], [8.667, 5.912, 19.306], [6.787, 4.286, 22.011], [6.9, 4.634, 19.915], [10.286, 2.853, 23.538], [3.289, 0.41, 23.479], [8.54, 6.949, 23.112], [3.288, 2.85, 23.536], [6.426, 3.877, 16.455], [7.135, 1.659, 18.992], [1.541, 8.418, 21.714], [10.285, 5.66, 23.48], [3.292, 9.534, 22.011], [1.961, 8.375, 14.125], [6.702, 7.359, 13.147], [4.878, 5.089, 18.327], [9.605, 0.419, 11.888], [9.099, 4.469, 13.319], [8.567, 9.409, 17.794], [0.211, 9.456, 13.849], [0.834, 2.565, 12.297], [5.662, 10.217, 17.486], [5.056, 0.146, 15.401], [1.953, 0.789, 16.157], [3.91, 2.819, 10.283], [1.155, 4.217, 16.984], [0.786, 1.814, 14.851], [2.298, 6.58, 17.603], [7.584, 5.387, 16.276], [8.314, 5.398, 14.685], [7.055, 1.303, 12.786], [2.653, 3.628, 14.026], [10.409, 8.066, 17.316], [4.759, 3.503, 14.729]]}, "run_times": ["melt and quench of 2 cells with the learned potential PET-MAD, 64 runs (165 atoms): 2,220 to 6,643 s each on 4 vCPUs (AMD EPYC, Intel Xeon).", "r²SCAN relaxation in VASP, 127 runs (165 atoms): 1,233 to 15,288 s each on 16 vCPUs (AMD EPYC, Intel Xeon).", "HSE06 single point in VASP, 4 runs (165 atoms): 1,239 to 1,842 s each on 16 vCPUs (AMD EPYC, Intel Xeon)."]}